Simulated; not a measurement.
{"material": "amorphous Hf₀.₈Zr₀.₂O₁.₇₁N₀.₁₉ on GaN", "family": "amorphous insulators on GaN and silicon carbide", "design": {"channel": "GaN", "host": "Hf", "guest": "Zr", "share": 0.2, "nitrogen": 0.1}, "what": "one cell of amorphous Hf₀.₈Zr₀.₂O₁.₇₁N₀.₁₉", "formula": "Hf28Zr7N6O61", "method": "Quenched from the melt with the learned potential PET-MAD, which also gave the vibrations, and relaxed with its cell in r²SCAN (our DFT code). The gap with vibrations is from one snapshot, so its difference from the gap at rest is noisy. A gap is at Γ. It passes over one filled level for every 20 anions, and up to as many empty ones that are spread over fewer than ten atoms. The optical permittivity is from r²SCAN in VASP.", "check_against_measurements": {"summary": "Barriers for holes were compared with 18 photoemission values from three groups, mostly of simple oxides on GaN. A change of insulator within one group's values was 0.63 eV off, against 1.03 eV for predicting no change, but among the metal oxides alone it was hardly better than predicting no change. Barriers for electrons failed the same check (1.6 eV off, no better than no change), and oxynitrides, the interface's own dipole and the other properties are unchecked.", "properties": {"barrier for holes": {"bar": "missed, with an error in a change of 0.63 eV, where 0.5 was allowed and predicting no change gives 1.03", "least_change_taken_as_resolved": "0.65 eV"}}, "failed": {"barrier for electrons": "an error in a change of 1.63 eV, against a bar of 0.50 and 1.60 for predicting no change"}}, "known_limit": "Against 12 measured cases on GaN and SiC, ten of this method's conduction edges were within about 0.8 eV, as often high as low. MgO's was about 3 eV too low, and that of an oxide of Al and Ti 1.5 eV too high. So a change in the barrier for electrons between insulators was no better than predicting none.", "caveats": ["By our own rule, a cell is partly crystallised if its cations' strongest Bragg peak is over half a perfect crystal's. Glassy ones have 0.15 to 0.4 of it, and some lie between.", "The hybrid's gaps of these glasses can miss those of real films by about 2 eV either way. Silica's is 9.9 eV against a measured 8.9 (Afanas'ev and Stesmans, 2000), and MgO's barriers on GaN are 2.3 eV for holes and 0.1 for electrons, against a measured 1.2 and 2.8 (Supardan and colleagues, 2019)."], "quench_ps": 13.8, "partly_crystallised": false, "density_g_cm3": 8.453, "optical_permittivity_zz": 4.509, "gap_ev": {"r2scan": 3.848, "hse06": 4.799, "dielectric_dependent_pbe0": 5.311, "dielectric_dependent_pbe0_with_vibrations": 5.016}, "cations": {"Hf": {"anions_around": 6.143, "median_bond_angstrom": 2.112}, "Zr": {"anions_around": 6.714, "median_bond_angstrom": 2.155}}, "largest_force_left_ev_angstrom": 0.023, "structure_from_learned_potential": {"lattice_angstrom": [[10.967, 0.0, 0.0], [0.0, 10.967, 0.0], [0.0, 0.0, 10.967]], "sites_fractional": [["O", 0.9747, 0.4882, 0.7004], ["Hf", 0.7159, 0.9576, 0.0614], ["Hf", 0.2164, 0.2569, 0.4902], ["Hf", 0.9497, 0.431, 0.885], ["O", 0.5879, 0.5396, 0.3971], ["O", 0.9182, 0.2528, 0.9041], ["O", 0.9225, 0.8655, 0.5033], ["Hf", 0.8251, 0.8674, 0.3325], ["Hf", 0.8876, 0.0631, 0.5448], ["Zr", 0.4738, 0.1772, 0.9661], ["O", 0.1218, 0.2814, 0.6592], ["O", 0.8682, 0.2817, 0.4042], ["Hf", 0.2337, 0.3936, 0.9805], ["Hf", 0.3179, 0.6399, 0.1676], ["O", 0.9768, 0.747, 0.7247], ["O", 0.2435, 0.3452, 0.1681], ["O", 0.7724, 0.3976, 0.7887], ["O", 0.9914, 0.7149, 0.9827], ["Hf", 0.0732, 0.3916, 0.2303], ["O", 0.3878, 0.6576, 0.3437], ["Hf", 0.7583, 0.2014, 0.8092], ["Hf", 0.5136, 0.2542, 0.5552], ["O", 0.1443, 0.488, 0.8466], ["O", 0.1994, 0.9972, 0.7141], ["N", 0.7007, 0.0155, 0.2493], ["O", 0.6617, 0.343, 0.492], ["O", 0.9195, 0.0334, 0.3483], ["Zr", 0.3816, 0.2444, 0.2503], ["O", 0.0551, 0.4209, 0.0458], ["Hf", 0.0837, 0.8515, 0.0675], ["N", 0.2469, 0.1508, 0.341], ["O", 0.0447, 0.6559, 0.5259], ["Hf", 0.864, 0.8734, 0.8261], ["N", 0.1812, 0.8779, 0.449], ["O", 0.3748, 0.7782, 0.9538], ["O", 0.9567, 0.9873, 0.6978], ["O", 0.9908, 0.2313, 0.1895], ["Hf", 0.3264, 0.8889, 0.8148], ["O", 0.9802, 0.9601, 0.9526], ["O", 0.1515, 0.2076, 0.932], ["N", 0.4901, 0.7297, 0.133], ["O", 0.4949, 0.4332, 0.6271], ["Hf", 0.0121, 0.1323, 0.0273], ["O", 0.0902, 0.3771, 0.4254], ["O", 0.8648, 0.2165, 0.6478], ["O", 0.6408, 0.8192, 0.4164], ["Hf", 0.8207, 0.1714, 0.2545], ["O", 0.2164, 0.7631, 0.7152], ["O", 0.7302, 0.7939, 0.1861], ["Hf", 0.963, 0.349, 0.5631], ["O", 0.8334, 0.4894, 0.5306], ["N", 0.9689, 0.7917, 0.2212], ["Zr", 0.2392, 0.1728, 0.7701], ["O", 0.3585, 0.2938, 0.8788], ["O", 0.7113, 0.0452, 0.5066], ["O", 0.3673, 0.3615, 0.4164], ["O", 0.6939, 0.5566, 0.187], ["O", 0.6089, 0.2196, 0.7033], ["O", 0.1613, 0.5704, 0.2569], ["Hf", 0.8582, 0.69, 0.5835], ["O", 0.5441, 0.9778, 0.0171], ["O", 0.7222, 0.3235, 0.2127], ["O", 0.4286, 0.918, 0.2946], ["O", 0.4686, 0.9367, 0.5403], ["O", 0.2306, 0.9347, 0.9718], ["Hf", 0.5845, 0.8051, 0.6194], ["Hf", 0.6477, 0.4156, 0.0536], ["Hf", 0.6801, 0.4517, 0.6445], ["Zr", 0.5943, 0.6883, 0.2808], ["O", 0.9294, 0.509, 0.271], ["O", 0.3452, 0.2035, 0.6141], ["Hf", 0.5524, 0.7183, 0.9486], ["Zr", 0.8416, 0.6732, 0.08], ["O", 0.6781, 0.633, 0.6363], ["Hf", 0.1342, 0.592, 0.6937], ["O", 0.0921, 0.0165, 0.1588], ["Hf", 0.4099, 0.5307, 0.4949], ["O", 0.8261, 0.5028, 0.9992], ["O", 0.3827, 0.1095, 0.115], ["Hf", 0.0203, 0.6561, 0.3402], ["O", 0.2371, 0.8002, 0.1685], ["O", 0.3925, 0.0641, 0.8368], ["Hf", 0.0908, 0.8741, 0.6216], ["N", 0.7413, 0.7857, 0.9561], ["O", 0.8302, 0.6808, 0.3966], ["O", 0.8334, 0.102, 0.0803], ["O", 0.509, 0.174, 0.3823], ["O", 0.5081, 0.8163, 0.7819], ["O", 0.6476, 0.2504, 0.9548], ["Zr", 0.7526, 0.4467, 0.3538], ["O", 0.4383, 0.7041, 0.5604], ["O", 0.2531, 0.5215, 0.5844], ["O", 0.4888, 0.3279, 0.1062], ["Hf", 0.1157, 0.0246, 0.3453], ["Hf", 0.5784, 0.0061, 0.3862], ["Hf", 0.3564, 0.8278, 0.4381], ["O", 0.7554, 0.0238, 0.8657], ["O", 0.0653, 0.1208, 0.4999], ["O", 0.5779, 0.5431, 0.9445], ["O", 0.7592, 0.8355, 0.6732], ["O", 0.3233, 0.5384, 0.0254], ["Zr", 0.3818, 0.912, 0.101]]}, "structure_after_r2scan": {"lattice_angstrom": [[11.146, -0.227, -0.034], [-0.227, 10.806, 0.216], [-0.034, 0.216, 10.931]], "sites_fractional": [["O", 0.9756, 0.4915, 0.7023], ["Hf", 0.7111, 0.9644, 0.0603], ["Hf", 0.2119, 0.2438, 0.4922], ["Hf", 0.9498, 0.4433, 0.8894], ["O", 0.5788, 0.5358, 0.3889], ["O", 0.921, 0.2618, 0.9069], ["O", 0.9185, 0.8559, 0.5004], ["Hf", 0.8214, 0.8644, 0.3331], ["Hf", 0.8796, 0.0691, 0.5408], ["Zr", 0.4743, 0.1859, 0.9733], ["O", 0.1206, 0.274, 0.6594], ["O", 0.8762, 0.2417, 0.4297], ["Hf", 0.2351, 0.406, 0.9766], ["Hf", 0.3121, 0.6299, 0.1692], ["O", 0.9938, 0.7499, 0.7156], ["O", 0.2546, 0.3733, 0.1722], ["O", 0.7754, 0.4041, 0.7948], ["O", 0.9681, 0.7374, 0.962], ["Hf", 0.078, 0.3966, 0.2334], ["O", 0.3822, 0.6536, 0.3461], ["Hf", 0.7619, 0.2034, 0.8168], ["Hf", 0.5094, 0.2458, 0.5547], ["O", 0.144, 0.4998, 0.8435], ["O", 0.1996, 0.0063, 0.7208], ["N", 0.7024, 0.0196, 0.255], ["O", 0.6574, 0.338, 0.4822], ["O", 0.9219, 0.0282, 0.3443], ["Zr", 0.3775, 0.246, 0.2524], ["O", 0.0599, 0.4282, 0.0472], ["Hf", 0.0835, 0.8577, 0.055], ["N", 0.2372, 0.1508, 0.3366], ["O", 0.0376, 0.6351, 0.5206], ["Hf", 0.8722, 0.8682, 0.8315], ["N", 0.1776, 0.8646, 0.4392], ["O", 0.3866, 0.8008, 0.9472], ["O", 0.9484, 0.9865, 0.6954], ["O", 0.9975, 0.2313, 0.1962], ["Hf", 0.337, 0.8975, 0.8006], ["O", 0.9847, 0.9763, 0.9476], ["O", 0.1514, 0.2197, 0.9359], ["N", 0.4812, 0.7268, 0.1294], ["O", 0.4968, 0.4222, 0.6235], ["Hf", 0.0116, 0.1406, 0.0306], ["O", 0.0885, 0.3638, 0.427], ["O", 0.8667, 0.2146, 0.6589], ["O", 0.6404, 0.8143, 0.4168], ["Hf", 0.8256, 0.173, 0.2571], ["O", 0.2303, 0.7758, 0.692], ["O", 0.722, 0.7996, 0.1876], ["Hf", 0.9671, 0.3508, 0.5713], ["O", 0.832, 0.4765, 0.5319], ["N", 0.9588, 0.7906, 0.2109], ["Zr", 0.241, 0.1798, 0.7799], ["O", 0.3584, 0.305, 0.884], ["O", 0.7047, 0.0214, 0.5214], ["O", 0.3637, 0.3538, 0.419], ["O", 0.6899, 0.5632, 0.1862], ["O", 0.6181, 0.2295, 0.7013], ["O", 0.1538, 0.5759, 0.2618], ["Hf", 0.864, 0.6805, 0.5868], ["O", 0.544, 0.997, 0.0254], ["O", 0.7342, 0.3295, 0.2207], ["O", 0.431, 0.9071, 0.2975], ["O", 0.4657, 0.9318, 0.5423], ["O", 0.2289, 0.9319, 0.9588], ["Hf", 0.5972, 0.8006, 0.6156], ["Hf", 0.6559, 0.4176, 0.0556], ["Hf", 0.6808, 0.4376, 0.6444], ["Zr", 0.5836, 0.6921, 0.2792], ["O", 0.9308, 0.5016, 0.2765], ["O", 0.342, 0.2004, 0.6174], ["Hf", 0.5494, 0.7169, 0.9454], ["Zr", 0.8316, 0.6818, 0.0845], ["O", 0.6789, 0.6211, 0.6251], ["Hf", 0.1373, 0.6039, 0.6851], ["O", 0.0977, 0.0149, 0.1513], ["Hf", 0.4089, 0.5249, 0.498], ["O", 0.8288, 0.5076, 0.006], ["O", 0.3732, 0.1115, 0.1165], ["Hf", 0.0164, 0.658, 0.3387], ["O", 0.2341, 0.7903, 0.1546], ["O", 0.3968, 0.0743, 0.8382], ["Hf", 0.0919, 0.897, 0.6156], ["N", 0.7295, 0.7906, 0.9614], ["O", 0.8255, 0.6699, 0.3953], ["O", 0.8362, 0.106, 0.0828], ["O", 0.5016, 0.1673, 0.3828], ["O", 0.5146, 0.8144, 0.7742], ["O", 0.6505, 0.2522, 0.9597], ["Zr", 0.7454, 0.459, 0.3554], ["O", 0.4501, 0.6951, 0.5611], ["O", 0.253, 0.5248, 0.5836], ["O", 0.4962, 0.3277, 0.1123], ["Hf", 0.1117, 0.0132, 0.3389], ["Hf", 0.5762, 0.0023, 0.3856], ["Hf", 0.3524, 0.8183, 0.4457], ["O", 0.761, 0.0226, 0.87], ["O", 0.0759, 0.0809, 0.5108], ["O", 0.5801, 0.5408, 0.9449], ["O", 0.7678, 0.8122, 0.6874], ["O", 0.3221, 0.5603, 0.0093], ["Zr", 0.3777, 0.9119, 0.095]]}, "run_times": ["r²SCAN and HSE06 on the channel's crystal in our DFT code (4 atoms): 11 s on 16 vCPUs (Intel Xeon).", "melt, quench and vibrations of the glass with PET-MAD, 6 runs (102 atoms): 1,364 to 1,924 s each on 4 vCPUs (AMD EPYC, Intel Xeon).", "r²SCAN relaxation of the glass in our DFT code, 6 runs (102 atoms): 224 to 670 s each on 16 vCPUs (Intel Xeon).", "levels of the glass in our DFT code, once with HSE06 and twice with dielectric-dependent PBE0, 6 runs (102 atoms): 634 to 1,462 s each on 16 vCPUs (Intel Xeon).", "melt and quench of the insulator on the channel with PET-MAD, 10 runs (281 atoms): 1,383 to 2,336 s each on 16 vCPUs (AMD EPYC, Intel Xeon).", "r²SCAN relaxation of the stack in our DFT code, 10 runs (371 atoms): 406 to 1,222 s each on 16 vCPUs (Intel Xeon)."]}